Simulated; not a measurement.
{"formula": "Cu3Ga3Te4Se2", "space_group": "C2", "property": "point defect", "of": {"defect": "Si on Ga's site", "site": ["Ga", "4c", 0.1246, 0.9961, 0.865]}, "method": {"name": "DD-RSH-CAM supercell at one k-point, with the atoms held where r²SCAN+rVV10 left them after a search in PBEsol, and corrected for its size", "program": "VASP 6.6.1, with our DFT code for the band gap and the permittivities, and pydefect 0.10.1 for the correction", "known_error": "Seventeen donors' levels were 0.19 eV from measured ones on average, but the six deeper than 0.1 eV were 0.4 off and the worst 1.7."}, "notes": ["Charges from +1 to −1 were calculated, in a supercell of 96 atoms whose images lie 11.7 Å apart. There, at one mean-value k-point, away from Γ, VASP relaxed 13 defect structures with PBEsol, and then, with r²SCAN+rVV10, the best at each charge that the defect held. A relaxation stops, often at its first step in the second functional, once it is predicted to gain under 4 meV more in the first or 8 meV in the second, and that gain is counted. One that runs out of steps may have up to 50 meV left. The size correction (after Kumagai and Oba) uses a static permittivity of 12.6 to 13.5 by axis. Of three sites it is on the one that is lowest at a charge of +1, by 0.01 and 0.01 eV in PBEsol. Its other charges were started only there, and on another site its levels may differ.", "Only the nearest neighbours are listed, so longer bonds may be left out.", "The remaining notes are on the crystal's structure and ground state.", "r²SCAN+rVV10 puts Cu's and Ag's filled d levels too high, so such a compound's gap is typically 0.6 to 1.1 eV too narrow, and can close.", "With spin–orbit coupling a gap in r²SCAN+rVV10 is usually too narrow, so it needn't be nearer the real one than the gap without."], "caution": "Some of these results are doubtful; see the notes after them.", "structure": {"cell": {"a": 35.382, "b": 5.875, "c": 5.86, "beta": 99.27}, "sites": [["Cu", "4c", 0.0363, 0, 0.2854], ["Cu", "4c", 0.1253, 0.5145, 0.3844], ["Cu", "4c", 0.2057, 0.5201, 0.9399], ["Ga", "4c", 0.0385, 0.498, 0.7887], ["Ga", "4c", 0.1246, 0.9961, 0.865], ["Ga", "4c", 0.2066, 0.9907, 0.4686], ["Te", "4c", 0.0812, 0.2501, 0.5629], ["Te", "4c", 0.0811, 0.7529, 0.0913], ["Te", "4c", 0.1663, 0.2633, 0.1652], ["Te", "4c", 0.2499, 0.2538, 0.7637], ["Se", "2a", 0, 0.2501, 0], ["Se", "2b", 0, 0.7478, 0.5], ["Se", "4c", 0.1649, 0.7494, 0.6637]], "relaxed_in": "r²SCAN+rVV10", "starting_structure": "a calculated one from the Materials Project"}, "values": {"host_band_gap_eV": 1.67, "stable_charges": [1, 0, -1], "transition_levels": [{"charges": "+1/0", "above_valence_band_eV": 1.45, "below_conduction_band_eV": 0.21}, {"charges": "0/-1", "above_valence_band_eV": 1.55, "below_conduction_band_eV": 0.11}]}, "ground_state": {"method": "r²SCAN+rVV10", "program": "our DFT code", "energy_above_hull_meV_per_atom": 17, "magnetic_order": "none"}, "notes_on_the_results": {"notes": ["VASP then ran DD-RSH-CAM on three of the defect's structures and on the perfect cell, with the atoms held. Those are the states that were stable in r²SCAN or might become so, and the hybrid hasn't tested any other charge. The valence-band top is the perfect cell's highest level, moved by r²SCAN's step from its k-point to the true top, and the gap of 1.7 eV is DD-RSH-CAM's by our DFT code. These values leave out spin–orbit coupling, which narrows the ground state's gap by 0.13 eV. DD-RSH-CAM's share of exact exchange falls from 100% at short range to 9% at long range, which is the inverse of the crystal's electronic permittivity, and is half way between at 0.4 Å. In our tests DD-RSH-CAM gives Cu₂O its measured gap, but makes those of CuCl, CuBr and CuI 0.5 to 0.8 eV too wide.", "As the Fermi level rises through the gap, the defect's charge goes from +1 to 0, then −1. (+1/0) lies 1.45 eV above the valence-band top and 0.21 eV below the conduction-band bottom. (0/−1) lies 1.55 eV above the valence-band top and 0.11 eV below the conduction-band bottom.", "Counting from the valence-band top, the study from r²SCAN+rVV10's energies, in HSE06's gap of 1.3 eV, has (+1/0) at 1.18 eV. That puts (+1/0) 0.13 eV below HSE06's conduction-band bottom.", "At a charge of +1, it has 1 Se at 2.37 Å and 3 Te at 2.55 Å, where Ga had 1 Se at 2.46 Å and 3 Te at 2.62 Å. At a charge of 0, with one unpaired electron and 76% of the atoms' spin on one Si, one Se and three Te, it has 1 Se at 2.50 Å and 3 Te at 2.63 Å, where Ga had 1 Se at 2.46 Å and 3 Te at 2.62 Å. At a charge of −1, it has 1 Se at 2.67 Å and 3 Te at 2.68 to 2.73 Å, where Ga had 1 Se at 2.46 Å and 3 Te at 2.62 Å.", "The charge 0 is stable by only 0.05 eV, which is within this method's error, so it may not be stable at all. The level (0/−1) lies so near the conduction-band bottom that the charge −1 may not be stable.", "The remaining notes are on the crystal's structure and ground state.", "The ground state's band edges weren't searched for again with spin–orbit coupling, so its gap with that may be too wide."]}, "run_times": {"this_property": ["Our DFT code, r²SCAN DFPT permittivity and Born charges with their ground state (24 atoms, 80 k-points, further k-points of its own for the field's response): 5.4 min on 16 vCPUs (AMD EPYC).", "Our DFT code, RPA@r²SCAN dielectric matrix at one q-point with its ground state (24 atoms, 4 k-points, 2,507 empty bands, 100 eV screening cutoff): 5.2 min on 16 vCPUs (Intel Xeon).", "Our DFT code, DD-RSH-CAM single point (24 atoms, 25 k-points): 5.4 min on 32 vCPUs (Intel Xeon).", "Our DFT code, DD-RSH-CAM's screened stand-in single point with band energies (24 atoms, 25 k-points, bands at 1 k-point): 6.2 min on 32 vCPUs (Intel Xeon).", "Our DFT code, r²SCAN single point (24 atoms, 20 k-points): 29 s on 4 vCPUs (AMD EPYC 9R45).", "Our DFT code, r²SCAN single point (24 atoms, 80 k-points): 26 s on 16 vCPUs (AMD EPYC).", "Our DFT code, r²SCAN single point with band energies, 3 runs (24 atoms): from 54 s (35 k-points, bands at 4 k-points) to 5.1 min (42 k-points, bands at 62 k-points) on 4 vCPUs (Intel Xeon), summing to 7.1 min.", "Our DFT code, HSE06 single point with band energies (24 atoms, 25 k-points, bands at 1 k-point): 7.7 min on 32 vCPUs (Intel Xeon).", "Our DFT code, r²SCAN DFPT Γ-point phonons, permittivity and Born charges with their ground state (24 atoms, 80 k-points, further k-points of its own for the field's response): 12 min on 16 vCPUs (AMD EPYC).", "pydefect, finite-size charge corrections, 15 runs: 2 to 3 s each on 4 vCPUs (Intel Xeon), summing to 39 s.", "Its runs, timed or not, include those on the perfect crystal, and the semilocal search for the defect's structures."]}}